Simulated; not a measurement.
{"formula": "RbCu2VS4", "space_group": "Ama2", "property": "the paramagnet's gap, local moments and mass enhancement, from its d electrons' repulsion", "method": {"name": "DFT+DMFT, starting from the crystal as relaxed in r²SCAN", "program": "w2dynamics 1.1.5; Quantum ESPRESSO 7.5; TRIQS 4.0.2", "settings": {"double_counting": "fixed", "kelvin": 600, "anion_u": true}, "run_in": "r²SCAN+DMFT at 600 K with a fixed double counting", "by_quantity": ["band gap: r²SCAN+DMFT at 600 K with a fixed double counting, paramagnetic"], "in_general": "Dynamical mean-field theory solves open d shells' density–density repulsion by quantum Monte Carlo, without magnetic order, spin–orbit coupling or correlations between atoms. It starts from DFT, with a fixed U lowering anions' p levels. U is from linear response (±0.5 eV), and J 70% of the atom's. Gaps are mostly within 1 eV of measurement (Fe₂O₃'s is nearly doubled), γ within about threefold. Some Mott insulators stay metallic. Its bands are r²SCAN's, or PBEsol's if that loop fails, lets a d count run away or loses a high spin. In our tests its gaps on r²SCAN's and PBEsol's bands differed by up to about 0.8 eV, either way. On r²SCAN's its γ was lower in 9 of 10 metals, typically by 15%, and so further below measurement in 8. On r²SCAN's bands over a third of the high-spin oxides of Mn, Fe and Co didn't settle, and so got no values. On PBEsol's, the fluoride MnF₂'s gap is 2 to 4 eV too narrow. Quantum ESPRESSO gives the bands and U. TRIQS gives the orbitals and lattice sums, and w2dynamics the Monte Carlo, which TRIQS repeats. Our own scripts run the loop, fit the self-energy, and derive gaps, masses and γ.", "caveats": ["A broad band may give none, though it holds many states. The gap is found from a self-energy that is continued from imaginary frequencies, so gaps that differ by under about 0.4 eV may differ only by noise.", "Hund's coupling, the double counting and the use of a U on anions were chosen here to suit measured gaps, masses and heat capacities, perhaps including this crystal's."]}, "values": {"paramagnet's_state_by_DMFT_(insulator_semimetal_bad_metal_damped_metal_or_Fermi_liquid)": "insulator", "paramagnet's_gap_by_DMFT_in_eV": 1.1, "magnetic_ions'_share_of_the_states_at_the_poorer_edge_of_the_gap_by_DMFT_taken_as_0_if_there_is_no_gap_or_a_wide_band_sets_it_in_%": 0, "mass_enhancement_by_DMFT": null, "electronic_heat_capacity_coefficient_γ_by_DMFT_per_formula_unit_in_mJ/(mol_K²)": null, "paramagnet's_largest_lasting_local_moment_along_one_axis_by_DMFT_in_μB": 0, "largest_instantaneous_local_moment_along_one_axis_by_DMFT_in_μB": 1.71}, "structure": {"cell": {"a": 7.404, "b": 18.397, "c": 5.391}, "sites": [["Rb", "4b", 0.25, 0.1826, 0], ["Cu", "4a", 0, 0, 0.2629], ["Cu", "4b", 0.25, 0.396, 0.2464], ["V", "4b", 0.25, 0.3934, 0.7468], ["S", "4b", 0.25, 0.2991, 0.5096], ["S", "4b", 0.25, 0.4927, 0.5137], ["S", "8c", 0.0095, 0.3942, 0.9814]], "relaxed_in": "r²SCAN", "starting_structure": "a measured one from the Crystallography Open Database"}, "notes_on_the_results": {"notes": ["DFT+DMFT of the paramagnet at 600 K, by w2dynamics and TRIQS on Quantum ESPRESSO's r²SCAN bands without spin (with a GGA's pseudopotentials). The p levels are lowered by a fixed U, from linear response in other compounds: 3 eV on S. The d shells have U from linear response in PBEsol and J at 70% of the free atom's: 4.8 and 0.64 eV for V. Those of Cu1 and Cu2 have too few states just above or just below the Fermi level to count as open, and were left as bands. The double counting is fixed at the bands' own d counts, which holds the shells near those, in place of the density's feedback.", "The paramagnet is an insulator, with a gap of 1.1 eV, where the bands have a gap of 1.3 eV. In their nearest 0.5 eV, the main bodies of states are 5% V d on the filled side and 65% V d on the empty one.", "V's d shell holds 3.70 electrons with its share of the bonds (3.73 in the bands), and that number fluctuates by ±1.00. Electrons in each orbital (x lies along a, and z at right angles to a and b): e (dxy) 0.60; e (dz²) 0.65; t₂ (dyz) 0.80; t₂ (dxz) 0.82; t₂ (dx²−y²) 0.84.", "V's moment is 1.71 μB at any instant, as a root mean square along one axis, and 0.00 μB of that lasts rather than being screened. Its d states peak at about −2.2, +0.9 and +1.5 eV from the middle of the gap. Peaks that lie over 1 eV away are rough, and may merge. A broad band may give none, though it holds many states. The gap is found from a self-energy that is continued from imaginary frequencies, so gaps that differ by under about 0.4 eV may differ only by noise."]}, "run_times": {"this_calculation": ["Quantum ESPRESSO, DFPT@PBEsol linear-response Hubbard U with its ground state (16 atoms, 1 perturbed atom, coarse k- and q-meshes): 46 min on 16 vCPUs (AMD EPYC)."]}}